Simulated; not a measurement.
{"material": "Pm-3m ScAl₃(100) on I4/mmm Mn₃Ga(001)", "family": "joints between two conductors", "design": {"substrate": "Mn3Ga", "film": "ScAl3", "fit": 1}, "method": "One abrupt interface between two stoichiometric slabs in vacuum, at 0 K, with the film strained to the substrate. Indices are on the axes of each space group's standard setting. Each crystal was relaxed beforehand in r²SCAN+rVV10 in VASP. The learned potential PET-MAD ranked its faces and endings, and with D3 chose the arrangement, and but for magnetic metals and some other magnets set the film's thinning and inner displacements and each slab's far face, which DFT holds as they are. r²SCAN+rVV10 in our DFT code (PAW, 480 eV, dipole correction) relaxed up to 6 Å on each side of the interface, and the same atoms of each slab alone, for up to three pairs of endings. The values are those of the pair with the highest work of separation less the cost of its two cuts, which is the potential's less what the bare slabs gain in DFT.", "check_against_measurements": {"summary": "The works were compared with published values for 30 pairs. The 6 pairs of solid elements, whose values rest on estimated surface energies, were 0.27 J/m² off (root mean square), but the 24 of a metal on a carbide, nitride or boride, mostly measured as liquid drops and then raised by 28% (the median by which the solid metals' calculated surface energies exceed their liquids' measured surface tensions), were 1.3 J/m² too high on average, and their differences hardly beat predicting none (1.15 against 1.26 J/m²). The work functions of 41 faces, nearly all of elements, were 0.31 eV off, and 0.11 eV too low on average. Works between other compounds, and the distance, are unchecked. About a fifth of the library was added after this comparison: most of its magnets, ordered alloys and semimetals, every crystal of over 24 atoms, and those with Pr, Nd or a noble gas.", "properties": {"work of separation": {"bar": "missed, with an error in a change of 1.18 J/m², against a bar of 0.45 and 1.44 for predicting no change", "least_change_taken_as_resolved": "1.45 J/m²"}, "contact potential": {"bar": "missed, with an error in a change of 0.41 eV, against a bar of 0.30 and 0.82 for predicting no change", "least_change_taken_as_resolved": "0.45 eV"}}}, "warnings": ["r²SCAN often makes a magnetic metal's moments too large, as it may Mn₃Ga's.", "Nothing tests how far the two crystals would react in time, or whether this interface could be grown. Other faces, endings or oxygen contents can give very different values."], "substrate": {"formula": "Mn3Ga", "space_group": "I4/mmm", "lattice_lengths_A": [3.802, 3.802, 7.279], "face": "(001)", "cells_in_the_ending": 1, "outer_planes_before_relaxing": "Mn₂, MnGa at 1.8 Å", "on_the_relaxed_bare_face": "each element's outermost atom lies at a depth of 0.0 Å for Mn and 1.9 Å for Ga", "bare_work_function_eV": 4.29}, "film": {"formula": "ScAl3", "space_group": "Pm-3m", "lattice_lengths_A": [4.079, 4.079, 4.079], "face": "(100)", "cells_in_the_ending": 1, "outer_planes_before_relaxing": "Al₂, ScAl at 2.0 Å", "on_the_relaxed_bare_face": "each element's outermost atom lies at a depth of 0.0 Å for Al and 2.0 Å for Sc", "note": "The lattice lengths are the unstrained crystal's, and the bare levels the strained film's.", "bare_work_function_eV": 4.55}, "fit": "4 cells of ScAl₃(100) on 5 of Mn₃Ga(001), with [001] along [120], in 72.3 Å² and 128 atoms; the film is strained by +4.2% and +4.2% in the plane and −2.7% along its normal", "values": {"work_of_separation_J_per_m2": 3.6, "shortest_distance_across_A": 2.55, "contact_potential_eV": 0.27}, "standard_errors": {}, "definitions": {"work_of_separation_J_per_m2": "The energy to part the interface into two relaxed slabs, with the film still strained.", "shortest_distance_across_A": "The shortest distance between an atom of the substrate and one of the film.", "contact_potential_eV": "The film's work function less the substrate's, on the bare faces that join."}, "search": ["the learned potential PET-MAD, with D3's dispersion, relaxed 32 placings of 4 pairs of endings, and has a work of separation of 4.58 J/m² for this one", "Mn₃Ga ends, before relaxing and in one cell of its face, in Mn₂, MnGa at 1.8 Å", "ScAl₃ ends, before relaxing and in one cell of its face, in Al₂, ScAl at 2.0 Å", "the potential has no spin, and was given V in place of Mn", "in the search, magnetic Mn₃Ga kept its bulk's structure throughout"], "other_endings": ["in the same DFT with ScAl₃ ending in ScAl, Al₂ at 2.0 Å, which ranks 0.94 J/m² behind: contact potential −0.39 eV and work of separation 2.66 J/m², with a bare work function of 3.90 eV for ScAl₃ and Al–Mn nearest across (its joined cell's furthest atom, of Al, moved 0.66 Å)", "in the same DFT with Mn₃Ga ending in MnGa, Mn₂ at 1.8 Å, which ranks 1.16 J/m² behind: contact potential +0.18 eV and work of separation 2.47 J/m², with a bare work function of 4.37 eV for Mn₃Ga and Al–Mn nearest across (its joined cell's furthest atom, of Al, moved 0.87 Å)"], "bonding": "shortest distance across 2.55 Å (Al–Mn, the film's atom first); contacts within 1.17 times their covalent radii and 0.7 Å of both atoms' shortest: Al–Mn 44.3 per nm² at 2.55–2.71 Å", "magnetism": ["bulk Mn₃Ga is ferrimagnetic, with 3.7 µB on Mn (opposed) and 2.9 µB on Mn and 2.0 µB for each formula unit, which came lowest from 10 collinear starts in VASP's r²SCAN before it was relaxed, by 82 meV for each magnetic atom; longer and non-collinear orders weren't tried, and the real crystal's may differ", "in our DFT code's spheres, which differ from VASP's, its magnetic atoms nearest the interface have 2.9 to 3.0 µB on Mn, against 4.0 µB on Mn at the bare face; inside the slab they have 2.9 to 3.6 µB on Mn", "with spins started as in the bulk, the joined cell has 37.8 µB, and its parts 50.7"], "moments_of_the_structures_atoms_bohr_magnetons": [-3.95, 0.06, 2.81, 2.81, -3.58, -0.08, 2.92, 2.92, -3.61, -0.09, 2.84, 2.84, -3.63, -0.09, 2.96, 2.96, -3.95, 0.06, 2.81, 2.81, -3.58, -0.08, 2.92, 2.92, -3.61, -0.09, 2.83, 2.83, -3.63, -0.08, 2.87, 2.88, -3.95, 0.06, 2.81, 2.81, -3.58, -0.08, 2.92, 2.92, -3.61, -0.09, 2.83, 2.84, -3.63, -0.08, 2.96, 2.87, -3.95, 0.06, 2.81, 2.81, -3.58, -0.08, 2.92, 2.92, -3.61, -0.09, 2.83, 2.83, -3.54, -0.08, 2.88, 2.88, -3.95, 0.06, 2.81, 2.81, -3.58, -0.08, 2.92, 2.92, -3.61, -0.09, 2.84, 2.83, -3.63, -0.08, 2.88, 2.96, -0.01, -0.0, -0.0, -0.0, 0.02, -0.0, 0.0, 0.0, 0.0, -0.0, -0.07, -0.08, -0.01, -0.0, -0.0, -0.0, -0.0, -0.0, 0.0, 0.0, -0.09, -0.0, -0.07, -0.07, -0.0, -0.0, -0.0, -0.0, -0.01, -0.0, 0.0, 0.0, -0.12, -0.0, -0.08, -0.08, -0.01, -0.0, -0.0, -0.0, 0.02, -0.0, 0.0, 0.0, 0.0, -0.0, -0.08, -0.07], "structure": {"cell_A": [[3.802, 7.605, 0.0], [-7.605, 3.802, 0.0], [0.0, 0.0, 38.4]], "symbols": "Mn Ga Mn Mn Mn Ga Mn Mn Mn Ga Mn Mn Mn Ga Mn Mn Mn Ga Mn Mn Mn Ga Mn Mn Mn Ga Mn Mn Mn Ga Mn Mn Mn Ga Mn Mn Mn Ga Mn Mn Mn Ga Mn Mn Mn Ga Mn Mn Mn Ga Mn Mn Mn Ga Mn Mn Mn Ga Mn Mn Mn Ga Mn Mn Mn Ga Mn Mn Mn Ga Mn Mn Mn Ga Mn Mn Mn Ga Mn Mn Sc Al Al Al Sc Al Al Al Sc Al Al Al Sc Al Al Al Sc Al Al Al Sc Al Al Al Sc Al Al Al Sc Al Al Al Sc Al Al Al Sc Al Al Al Sc Al Al Al Sc Al Al Al", "substrate_atoms": 80, "positions_from_the_learned_potential_A": [[-3.8, 3.8, 6.85], [-1.9, 5.7, 6.85], [-3.8, 5.7, 8.66], [-1.9, 3.8, 8.66], [-1.9, 5.7, 10.48], [-3.8, 3.8, 10.48], [-1.9, 3.8, 12.3], [-3.8, 5.7, 12.3], [-3.8, 3.8, 14.12], [-1.9, 5.7, 14.12], [-3.8, 5.7, 15.94], [-1.9, 3.8, 15.94], [-1.9, 5.7, 17.76], [-3.8, 3.8, 17.76], [-1.9, 3.8, 19.58], [-3.8, 5.7, 19.58], [-3.8, 7.6, 6.85], [-1.9, 9.51, 6.85], [-3.8, 9.51, 8.66], [-1.9, 7.6, 8.66], [-1.9, 9.51, 10.48], [-3.8, 7.6, 10.48], [-1.9, 7.6, 12.3], [-3.8, 9.51, 12.3], [-3.8, 7.6, 14.12], [-1.9, 9.51, 14.12], [-3.8, 9.51, 15.94], [-1.9, 7.6, 15.94], [-1.9, 9.51, 17.76], [-3.8, 7.6, 17.76], [-1.9, 7.6, 19.58], [-3.8, 9.51, 19.58], [-7.6, 3.8, 6.85], [-5.7, 5.7, 6.85], [0.0, 1.9, 8.66], [-5.7, 3.8, 8.66], [-5.7, 5.7, 10.48], [-7.6, 3.8, 10.48], [-5.7, 3.8, 12.3], [0.0, 1.9, 12.3], [-7.6, 3.8, 14.12], [-5.7, 5.7, 14.12], [0.0, 1.9, 15.94], [-5.7, 3.8, 15.94], [-5.7, 5.7, 17.76], [-7.6, 3.8, 17.76], [-5.7, 3.8, 19.58], [0.0, 1.9, 19.58], [0.0, 3.8, 6.85], [1.9, 5.7, 6.85], [0.0, 5.7, 8.66], [-5.7, 7.6, 8.66], [1.9, 5.7, 10.48], [0.0, 3.8, 10.48], [1.9, 3.8, 12.3], [0.0, 5.7, 12.3], [0.0, 3.8, 14.12], [1.9, 5.7, 14.12], [0.0, 5.7, 15.94], [1.9, 3.8, 15.94], [1.9, 5.7, 17.76], [0.0, 3.8, 17.76], [1.9, 3.8, 19.58], [0.0, 5.7, 19.58], [0.0, 7.6, 6.85], [-1.9, 1.9, 6.85], [-3.8, 1.9, 8.66], [1.9, 7.6, 8.66], [-1.9, 1.9, 10.48], [0.0, 7.6, 10.48], [1.9, 7.6, 12.3], [-3.8, 1.9, 12.3], [0.0, 7.6, 14.12], [-1.9, 1.9, 14.12], [-3.8, 1.9, 15.94], [1.9, 7.6, 15.94], [-1.9, 1.9, 17.76], [0.0, 7.6, 17.76], [1.9, 7.6, 19.58], [-3.8, 1.9, 19.58], [-1.91, 7.61, 31.55], [0.95, 8.56, 31.53], [-0.95, 9.51, 29.6], [-0.0, 6.66, 29.6], [-1.91, 7.6, 27.57], [0.95, 8.56, 27.58], [-0.89, 9.56, 25.55], [0.05, 6.59, 25.55], [-1.9, 7.6, 23.69], [0.95, 8.56, 23.78], [-1.84, 9.55, 21.46], [0.04, 7.54, 21.49], [-3.81, 3.8, 31.55], [-0.95, 4.76, 31.53], [-2.86, 5.71, 29.6], [-1.9, 2.86, 29.6], [-3.81, 3.8, 27.57], [-0.95, 4.75, 27.58], [-2.93, 5.65, 25.55], [-1.96, 2.92, 25.55], [-3.81, 3.8, 23.07], [-0.96, 4.76, 23.77], [-1.96, 5.66, 21.46], [-1.94, 1.96, 21.46], [1.9, 5.7, 31.55], [-2.85, 10.46, 31.53], [2.85, 7.61, 29.6], [-3.81, 8.56, 29.6], [1.9, 5.7, 27.57], [-2.85, 10.46, 27.58], [2.78, 7.55, 25.55], [-3.86, 8.62, 25.55], [1.89, 5.7, 23.07], [-2.85, 10.45, 23.77], [3.74, 7.57, 21.49], [-3.84, 7.67, 21.49], [-0.01, 1.9, 31.55], [-4.75, 6.66, 31.53], [0.95, 3.8, 29.6], [-5.71, 4.76, 29.6], [-0.0, 1.9, 27.57], [-4.76, 6.66, 27.58], [1.01, 3.86, 25.55], [-5.65, 4.69, 25.55], [-0.0, 1.9, 23.69], [-4.76, 6.65, 23.78], [0.06, 3.84, 21.49], [-5.66, 5.65, 21.46]], "relaxed_positions_A": [[-3.8, 3.8, 6.85], [-1.9, 5.7, 6.85], [-3.8, 5.7, 8.66], [-1.9, 3.8, 8.66], [-1.9, 5.7, 10.48], [-3.8, 3.8, 10.48], [-1.9, 3.8, 12.3], [-3.8, 5.7, 12.3], [-3.8, 3.8, 14.12], [-1.9, 5.7, 14.12], [-3.81, 5.71, 15.94], [-1.9, 3.81, 15.94], [-1.9, 5.71, 17.77], [-3.8, 3.8, 17.75], [-1.9, 3.82, 19.56], [-3.82, 5.7, 19.56], [-3.8, 7.6, 6.85], [-1.9, 9.51, 6.85], [-3.8, 9.51, 8.66], [-1.9, 7.6, 8.66], [-1.9, 9.51, 10.48], [-3.8, 7.6, 10.48], [-1.9, 7.6, 12.3], [-3.8, 9.51, 12.3], [-3.8, 7.6, 14.12], [-1.9, 9.51, 14.12], [-3.81, 9.51, 15.94], [-1.9, 7.6, 15.93], [-1.9, 9.5, 17.77], [-3.79, 7.61, 17.74], [-1.9, 7.6, 19.66], [-3.82, 9.53, 19.57], [-7.6, 3.8, 6.85], [-5.7, 5.7, 6.85], [0.0, 1.9, 8.66], [-5.7, 3.8, 8.66], [-5.7, 5.7, 10.48], [-7.6, 3.8, 10.48], [-5.7, 3.8, 12.3], [0.0, 1.9, 12.3], [-7.6, 3.8, 14.12], [-5.7, 5.7, 14.12], [-0.0, 1.9, 15.93], [-5.71, 3.8, 15.94], [-5.71, 5.7, 17.77], [-7.61, 3.82, 17.75], [-5.7, 3.78, 19.56], [-0.0, 1.9, 19.66], [0.0, 3.8, 6.85], [1.9, 5.7, 6.85], [0.0, 5.7, 8.66], [-5.7, 7.6, 8.66], [1.9, 5.7, 10.48], [0.0, 3.8, 10.48], [1.9, 3.8, 12.3], [0.0, 5.7, 12.3], [0.0, 3.8, 14.12], [1.9, 5.7, 14.12], [0.0, 5.7, 15.94], [1.9, 3.81, 15.94], [1.9, 5.7, 17.77], [0.01, 3.79, 17.75], [1.92, 3.82, 19.57], [0.01, 5.68, 19.57], [0.0, 7.6, 6.85], [-1.9, 1.9, 6.85], [-3.8, 1.9, 8.66], [1.9, 7.6, 8.66], [-1.9, 1.9, 10.48], [0.0, 7.6, 10.48], [1.9, 7.6, 12.3], [-3.8, 1.9, 12.3], [0.0, 7.6, 14.12], [-1.9, 1.9, 14.12], [-3.8, 1.9, 15.94], [1.9, 7.6, 15.94], [-1.89, 1.9, 17.77], [-0.01, 7.6, 17.75], [1.88, 7.59, 19.57], [-3.78, 1.9, 19.56], [-1.91, 7.61, 31.54], [0.95, 8.56, 31.51], [-0.95, 9.51, 29.59], [-0.0, 6.66, 29.59], [-1.9, 7.6, 27.56], [0.95, 8.56, 27.57], [-0.91, 9.53, 25.55], [0.03, 6.61, 25.54], [-1.9, 7.6, 23.58], [0.95, 8.56, 23.69], [-1.79, 9.57, 21.37], [0.07, 7.5, 21.36], [-3.81, 3.8, 31.54], [-0.95, 4.76, 31.51], [-2.86, 5.71, 29.59], [-1.9, 2.86, 29.59], [-3.81, 3.8, 27.56], [-0.95, 4.76, 27.57], [-2.9, 5.68, 25.55], [-1.93, 2.9, 25.55], [-3.8, 3.8, 23.25], [-0.96, 4.76, 23.69], [-2.01, 5.64, 21.37], [-1.97, 2.01, 21.37], [1.9, 5.71, 31.54], [-2.85, 10.46, 31.51], [2.85, 7.61, 29.59], [-3.81, 8.56, 29.59], [1.9, 5.7, 27.56], [-2.85, 10.46, 27.57], [2.8, 7.58, 25.54], [-3.83, 8.6, 25.54], [1.9, 5.7, 23.21], [-2.85, 10.45, 23.69], [3.7, 7.54, 21.36], [-3.87, 7.71, 21.36], [-0.01, 1.9, 31.54], [-4.75, 6.66, 31.51], [0.95, 3.81, 29.59], [-5.71, 4.76, 29.59], [-0.0, 1.9, 27.56], [-4.75, 6.66, 27.57], [0.99, 3.83, 25.54], [-5.68, 4.71, 25.55], [-0.0, 1.9, 23.58], [-4.76, 6.65, 23.69], [0.11, 3.87, 21.36], [-5.64, 5.6, 21.37]], "largest_force_eV_per_A": 0.063}, "run_times": ["structure search with the learned potential PET-MAD and D3 (128 atoms): 155 s on 16 vCPUs (AMD EPYC).", "r²SCAN+rVV10 relaxation of a slab in our DFT code, 7 runs (48 to 128 atoms): 30 to 730 s each on 16 vCPUs (AMD EPYC, Intel Xeon).", "r²SCAN+rVV10 single point of a slab in our DFT code, 2 runs (128 atoms): 229 to 690 s each on 60 vCPUs (AMD EPYC, Intel Xeon).", "r²SCAN+rVV10 single point of a slab in our DFT code, 4 runs (48 to 80 atoms): 18 to 323 s each on 16 vCPUs (AMD EPYC).", "r²SCAN+rVV10 single point of a slab in our DFT code (128 atoms): 1,983 s on 60 vCPUs (Intel Xeon)."]}